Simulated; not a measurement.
{"formula": "Pd9AuTe2", "space_group": "P4/mmm", "property": "relaxed structure and formation energy", "method": {"name": "r²SCAN", "program": "dft", "known_error": "On alloys and other crystals with few anions or none in our tests, it missed measured formation enthalpies by 0.05 eV per atom and volumes by 1.5% on average. Its competing phases and elements may have used any of our builds. Put on one zero, their energies agreed within 0.13 meV per atom in nine of ten, but about one magnetic run in fifty ended in another state."}, "notes": ["A learned potential took the relaxation's first steps, and DFT finished it. No distortion of lower symmetry was looked for, except any that an order of spins or orbitals brings, so the crystal may be unstable against one.", "The values with spin–orbit coupling rest on a further run, with no atom moved. All the others leave it out.", "The hull is built from a list of measured and predicted phases of these elements, in the same method. Most of those were relaxed by a learned potential and then loosely by DFT, which in a few left the potential's cell as it was.", "In our tests the cohesive energies of 22 transition metals missed by 0.4 eV per atom on average, and a compound carries its elements' errors in proportion.", "The states at the Fermi level are averaged over about 0.1 eV.", "A label such as Pd1 counts that element's sites, in the structure's order.", "The formation energy is relative to fcc Pd (ferromagnetic in r²SCAN, unlike the real metal; the moments lower that metal by about 10 meV per Pd atom), fcc Au and trigonal Te.", "Our list of phases has no other structure of this formula, so none was compared."], "structure": {"cell": {"a": 4.042, "c": 11.963}, "sites": [["Pd", "1a", 0, 0, 0], ["Pd", "2e", 0, 0.5, 0.5], ["Pd", "2g", 0, 0, 0.3386], ["Pd", "4i", 0, 0.5, 0.1647], ["Au", "1c", 0.5, 0.5, 0], ["Te", "2h", 0.5, 0.5, 0.3189]], "relaxed_in": "r²SCAN", "before_relaxation": {"source": "a calculated one from the Alexandria database", "space_group": "P4/mmm", "cell": {"a": 4.084, "c": 12.024}, "sites": [["Pd", "1a", 0, 0, 0], ["Pd", "2e", 0, 0.5, 0.5], ["Pd", "2g", 0, 0, 0.3385], ["Pd", "4i", 0, 0.5, 0.1654], ["Au", "1c", 0.5, 0.5, 0], ["Te", "2h", 0.5, 0.5, 0.3187]]}}, "values": {"formation_energy_eV_per_atom": -0.17, "energy_above_hull_meV_per_atom": 45, "cohesive_energy_eV_per_atom": 3.91, "band_gap_eV": 0.0, "states_at_fermi_level_per_eV_per_atom": 0.59, "unenhanced_sommerfeld_coefficient_mJ_per_K2_per_mol_of_atoms": 1.39, "density_g_per_cm3": 11.98, "volume_Å3_per_atom": 16.29, "magnetic_order": "none", "formation_energy_with_spin_orbit_eV_per_atom": -0.164, "band_gap_with_spin_orbit_eV": 0.0, "states_at_fermi_level_with_spin_orbit_per_eV_per_atom": 0.59, "dimensions_of_bonding": 3, "is_polar": false, "nearest_neighbours_Å": {"Pd–Te": 2.74, "Pd–Pd": 2.79, "Pd–Au": 2.82}, "neighbours": {"Pd1": "8 Pd at 2.82 Å and 4 Au at 2.86 Å [cuboctahedron]", "Pd2": "8 Pd (4 at 2.79 and 4 at 2.86 Å) and 4 Te at 2.96 Å", "Pd3": "8 Pd (4 at 2.79 and 4 at 2.90 Å) and 4 Te at 2.87 Å", "Pd4": "2 Te at 2.74 Å, 8 Pd (2 at 2.82, 4 at 2.86 and 2 at 2.90 Å) and 2 Au at 2.82 Å", "Au": "12 Pd (8 at 2.82 and 4 at 2.86 Å) [cuboctahedron]", "Te": "12 Pd (4 at 2.74, 4 at 2.87 and 4 at 2.96 Å) [TePd₁₂ cuboctahedron]"}, "lowest_mixture_of_other_formulas": [{"formula": "Pd5Te", "space_group": "C2/m", "share_of_atoms": 0.714, "formation_energy_eV_per_atom": -0.208, "structure_is_by_analogy": true}, {"formula": "PdAu", "space_group": "I4_1/amd", "share_of_atoms": 0.167, "formation_energy_eV_per_atom": -0.111, "structure_is_from": "our own calculations"}, {"formula": "Pd3Te2", "space_group": "R32", "share_of_atoms": 0.119, "formation_energy_eV_per_atom": -0.398, "structure_is_from": "OQMD"}], "energy_above_that_mixture_meV_per_atom": 45}, "notes_on_the_results": {"notes": ["Through their 4 Te, Pd2 and Pd3 each share edges with 12 Pd, and corners with 20 Pd (Pd–Te–Pd 115 to 175°). Through its 2 Te, Pd4 shares edges with 3 Pd, and corners with 16 Pd (Pd–Te–Pd 63 to 175°). That count leaves out Au.", "No lower state came from starting with parallel spins."]}, "run_times": {"relaxation_and_ground_state": ["The learned potential PET-MAD, first guess at the structure, which DFT may not use (12 atoms): 13 s on 4 vCPUs (AMD EPYC).", "r²SCAN single point, 5 runs (12 atoms): from 15 s (144 k-points, light settings) to 34 s (432 k-points) on 4 vCPUs (Intel Xeon), summing to 2.1 min.", "r²SCAN relaxation (12 atoms, 196 k-points, 6 steps): 13 s on 16 vCPUs (Intel Xeon).", "r²SCAN single point with band energies (12 atoms, 256 k-points, bands at 115 k-points): 16 s on 16 vCPUs (Intel Xeon).", "r²SCAN single point with density of states (12 atoms, 147 k-points, 1,176-point k-mesh for the density of states): 12 s on 16 vCPUs (Intel Xeon).", "r²SCAN+SOC single point with density of states (12 atoms, 147 k-points, 1,176-point k-mesh for the density of states): 52 s on 16 vCPUs (Intel Xeon).", "Together these used 34 vCPU-minutes."]}}